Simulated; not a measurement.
{"formula": "Y5In2Ga2", "space_group": "Cmce", "property": "Bader charges", "method": {"name": "r²SCAN, with Bader's analysis of the density", "program": "our DFT code", "known_error": "In our tests on over 100 crystals, our DFT code's and VASP's mean charges of an element differed by 0.01 e in the median, and by about 0.3 e at most, in perchlorates, where our DFT code's match a calculation with all the electrons."}, "notes": ["Sites are numbered by element in the order of the structure's list, and are given only where an element's atoms differ by 0.05 e or more.", "A Bader charge is not an oxidation state: in a salt it's usually smaller, and in an alloy it also counts how the atoms share the space.", "Our own script averages the atoms' charges, and gives any maximum of the density on a bond between two like atoms of a non-metal or metalloid to those atoms.", "Electrons between the atoms, as in an electride, count as an atom's unless the density has a maximum there."], "structure": {"cell": {"a": 15.933, "b": 7.886, "c": 7.67}, "sites": [["Y", "4a", 0, 0, 0], ["Y", "16g", 0.1302, 0.1859, 0.3229], ["In", "8d", 0.2183, 0, 0], ["Ga", "8f", 0, 0.1166, 0.6193]], "relaxed_in": "r²SCAN", "starting_structure": "a calculated one from the Alexandria database"}, "values": {"mean_charges_e": {"Y": 1.5, "In": -1.75, "Ga": -2.0}, "charges_of_unlike_sites_e": {"Y1": 1.43, "Y2": 1.52}, "mean_basin_volumes_Å3": {"Y": 18.6, "In": 41.0, "Ga": 33.1}}, "ground_state": {"method": "r²SCAN", "program": "our DFT code", "energy_above_hull_meV_per_atom": 60, "magnetic_order": "none"}, "run_times": {"this_property": ["Our DFT code, r²SCAN single point with Bader charges (18 atoms, 200 k-points): 21 s on 16 vCPUs (Intel Xeon)."]}}